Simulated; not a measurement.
{"formula": "BaCa2PtO5", "space_group": "Immm", "property": "electric field gradients and quadrupole couplings", "method": {"name": "r²SCAN", "program": "dft", "known_error": "In our tests on 74 crystals, 83 quadrupole couplings of various elements lay typically 10% from the measured ones, and within 25% four times in five, though small ones can be far off."}, "notes": ["The gradients are for atoms at rest. Vzz is the tensor's principal value of largest size. A coupling is the size of eQVzz/h, for the isotope's tabulated quadrupole moment Q (Stone, IAEA, INDC(NDS)-0833, 2021). A site's number counts its element's sites in the structure's order.", "Spin–orbit coupling is left out, which can move the gradients at and beside Pt. In our tests it moved some heavy elements' by next to nothing, and Bi's in Bi₂Se₃ by over half."], "caution": "The crystal's structure or ground state is in some doubt; see the notes after the results.", "values": {"sites": {"Ba": {"Vzz_1e21_V_per_m2": 13.6, "asymmetry": 0.14, "isotope": "137Ba", "quadrupole_coupling_size_MHz": 77.4, "highest_NQR_line_MHz": 38.8}, "Ca": {"Vzz_1e21_V_per_m2": -2.14, "asymmetry": 0.66, "isotope": "43Ca", "quadrupole_coupling_size_MHz": 2.11, "highest_NQR_line_MHz": 0.431}, "Pt": {"Vzz_1e21_V_per_m2": null}, "O1": {"Vzz_1e21_V_per_m2": 19.4, "asymmetry": 0.01, "Vzz_axis": "along a (towards a neighbouring Pt)", "isotope": "17O", "quadrupole_coupling_size_MHz": 12.0, "highest_NQR_line_MHz": 3.59}, "O2": {"Vzz_1e21_V_per_m2": 11.5, "asymmetry": 0.15, "Vzz_axis": "towards a neighbouring Pt", "isotope": "17O", "quadrupole_coupling_size_MHz": 7.09, "highest_NQR_line_MHz": 2.12}}}, "structure": {"cell": {"a": 3.919, "b": 5.79, "c": 11.159}, "sites": [["Ba", "2a", 0, 0, 0], ["Ca", "4j", 0.5, 0, 0.2876], ["Pt", "2c", 0.5, 0.5, 0], ["O", "2d", 0.5, 0, 0.5], ["O", "8l", 0, 0.2346, 0.3639]], "relaxed_in": "r²SCAN", "starting_structure": "a calculated one from the Alexandria database"}, "ground_state": {"method": "r²SCAN", "program": "dft", "energy_above_hull_meV_per_atom": 33, "magnetic_order": "none"}, "notes_on_the_results": {"notes": ["In 10²¹ V/m², Vzz comes out as +14.1 (asymmetry 0.34) at Pt. That isn't given as a value, since it's what is left of large parts that cancel, on which our codes have disagreed.", "By Löwdin's projections, O1's p orbital along the axis of Vzz holds 1.39 electrons, and the two across it 1.82 each on average; O2's p orbital along the axis of Vzz holds 1.48 electrons, and the two across it 1.76 each on average. These counts move charge from anions to cations, so they compare only between sites with like neighbours, and to about 0.03 electron. In our tests such counts followed large changes of a gradient, but not always those of about 10%.", "The remaining notes are on the crystal's structure and ground state.", "In r²SCAN, a gap as narrow as this crystal's is often half the real one, or less."]}, "run_times": {"this_property": ["r²SCAN single point with electric field gradients (9 atoms, 320 k-points): 11 s on 4 vCPUs (AMD EPYC).", "r²SCAN single point (9 atoms, 320 k-points): 12 s on 4 vCPUs (AMD EPYC).", "Together these used 92 vCPU-seconds."]}}